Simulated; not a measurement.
{"formula": "Mg5Rh6Si", "space_group": "Cmmm", "property": "plasma frequency and Fermi velocity", "method": {"name": "r²SCAN", "program": "The DFT code and BoltzTraP2 26.3.1", "known_error": "In our tests on 28 metals, its plasma frequencies missed the measured ones by 13% in the median and were mostly too high, most of all in the magnets Fe and FeSn, at 1.7 and 2.6 times the measured."}, "notes": ["BoltzTraP2 interpolated the bands from 516 irreducible k-points. The sums over the Fermi surface are at 300 K, without spin–orbit coupling. The plasma frequency is Drude's, unscreened. All electrons are taken to have one mean free path λ, which isn't calculated. Correlations that make electrons heavier are left out."], "structure": {"cell": {"a": 4.318, "b": 12.912, "c": 6.119}, "sites": [["Mg", "2a", 0, 0, 0], ["Mg", "4i", 0, 0.3323, 0], ["Mg", "4j", 0, 0.3283, 0.5], ["Rh", "4l", 0, 0.5, 0.2685], ["Rh", "8n", 0, 0.1579, 0.2598], ["Si", "2d", 0, 0, 0.5]], "relaxed_in": "r²SCAN", "starting_structure": "a calculated one from the Alexandria database"}, "values": {"plasma_frequency_eV": 5.43, "rms_fermi_velocity_1e5_m_per_s": 6.79, "resistivity_times_mean_free_path_1e-16_ohm_m2": 11.7, "lowest_plasma_frequency_eV": 5.19, "highest_plasma_frequency_eV": 5.83, "resistivity_times_mean_free_path_along_best_axis_1e-16_ohm_m2": 10.3, "resistivity_times_mean_free_path_along_worst_axis_1e-16_ohm_m2": 12.5}, "ground_state": {"method": "r²SCAN", "program": "dft", "energy_above_hull_meV_per_atom": 0, "magnetic_order": "none"}, "notes_on_the_results": {"notes": ["The plasma frequency is 5.83 eV along a, 5.25 along b and 5.19 along c, with a root mean square of 5.43. On their own k-mesh, these sums have 0.35 states per eV and atom at the Fermi level.", "The resistivity times λ is 10.3 × 10⁻¹⁶ Ω m² along a, 12.4 along b and 12.5 along c, with a harmonic mean of 11.7."]}, "run_times": {"this_property": ["r²SCAN single point with band energies, 5 runs (12 atoms, 270 k-points): from 11 s (bands at 88 k-points) to 16 s (bands at 320 k-points) on 16 vCPUs (AMD EPYC), summing to 66 s.", "BoltzTraP2, band interpolation and Boltzmann transport, 3 runs (12 atoms, 6 bands): from 8 s (216 irreducible k-points) to 9 s (516 irreducible k-points) on 4 vCPUs (Intel Xeon), summing to 26 s.", "Together these used 19 vCPU-minutes."]}}